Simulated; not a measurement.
{"material": "amorphous Hf₈₈Te₁₂ oxide", "nominal_atomic_percent": {"Hf": 29.33, "O": 66.67, "Te": 4.0}, "how_its_cells_were_made": "The learned potential PET-MAD-S 1.6 cooled 6 melts of about 99 atoms (starting temperature 4100 to 4500 K) at 89 to 99 K/ps, with its pressure corrected to DFT's, to 45% of their starting temperature, and then to 300 K in a few ps. VASP, in r²SCAN+rVV10 without spin, then relaxed each glass's atoms and volume at 0 K. Springs kept the hot anions from pairing. So fast a quench leaves more disorder than a real glass has, and the composition may really crystallise or unmix.", "cell": "Number 3 of 6. One cell's values scatter about the glass's.", "atoms_in_the_cell": {"Hf": 29, "O": 66, "Te": 4}, "structure": {"method": "A learned potential's quench, last relaxed in r²SCAN+rVV10 by our DFT code.", "cubic_cell_side_angstrom": 10.894, "positions_angstrom": {"Hf": [[9.86, 2.99, 1.57], [10.03, 8.51, 0.69], [0.12, 3.07, 7.79], [7.56, 1.86, 6.91], [8.84, 10.18, 5.32], [0.46, 8.5, 4.46], [3.24, 3.23, 3.35], [3.11, 5.36, 8.25], [4.95, 2.62, 8.99], [3.93, 6.49, 4.08], [8.16, 3.64, 9.65], [0.46, 8.6, 8.04], [0.48, 0.21, 2.22], [0.42, 5.9, 10.17], [0.02, 6.01, 2.51], [1.12, 5.43, 5.63], [7.6, 6.16, 0.88], [2.38, 8.36, 1.9], [1.97, 2.94, 0.35], [4.63, 0.45, 6.26], [9.26, 3.03, 4.49], [6.64, 2.79, 1.52], [6.16, 6.44, 8.57], [3.42, 8.26, 6.75], [6.64, 9.89, 8.4], [9.69, 0.61, 10.08], [5.67, 4.1, 6.02], [6.06, 9.09, 0.74], [4.36, 5.47, 0.6]], "O": [[4.79, 4.92, 9.54], [5.96, 6.78, 3.66], [9.75, 6.36, 0.71], [8.3, 4.22, 0.82], [10.55, 8.05, 2.58], [6.37, 2.78, 10.43], [10.18, 4.38, 9.23], [6.83, 3.52, 8.03], [1.38, 7.95, 6.23], [1.16, 9.59, 0.81], [3.66, 2.22, 10.45], [1.85, 4.6, 4.01], [4.94, 9.6, 7.14], [9.14, 2.11, 8.37], [1.8, 9.77, 3.3], [2.27, 4.83, 10.09], [5.04, 2.3, 2.71], [6.0, 1.06, 8.18], [3.23, 4.1, 1.56], [3.77, 6.73, 2.03], [5.45, 9.76, 9.99], [8.06, 2.61, 2.84], [10.32, 10.23, 3.94], [4.2, 3.77, 7.41], [10.59, 6.55, 4.67], [4.28, 9.22, 1.75], [1.25, 2.16, 9.26], [8.67, 2.05, 0.11], [1.39, 6.74, 8.51], [3.08, 6.08, 6.11], [6.2, 0.16, 1.66], [7.62, 5.61, 9.74], [0.44, 4.32, 0.97], [9.72, 10.5, 1.0], [8.41, 6.36, 2.83], [0.88, 1.39, 6.83], [10.42, 7.89, 9.68], [6.14, 5.89, 6.69], [1.88, 7.18, 3.57], [10.1, 9.14, 6.4], [7.68, 3.62, 5.57], [5.25, 10.76, 4.35], [7.36, 10.69, 6.59], [9.08, 1.32, 5.58], [4.58, 4.49, 4.37], [0.3, 1.63, 0.6], [3.16, 1.94, 5.06], [1.53, 4.39, 7.38], [10.0, 4.36, 3.16], [2.33, 9.4, 8.27], [7.95, 8.29, 0.83], [7.19, 8.02, 8.22], [3.45, 1.11, 7.95], [5.75, 7.06, 0.16], [2.14, 1.84, 2.28], [10.55, 3.87, 5.9], [4.09, 8.2, 4.93], [1.3, 6.9, 0.88], [2.72, 10.41, 5.86], [7.88, 8.72, 4.32], [0.3, 10.59, 8.92], [10.44, 1.81, 3.14], [5.78, 2.05, 5.87], [5.97, 4.75, 1.48], [8.3, 10.37, 9.44], [4.2, 7.12, 8.28]], "Te": [[2.23, 0.3, 9.2], [7.64, 6.86, 4.46], [1.59, 0.86, 5.21], [4.58, 0.27, 2.67]]}}, "density": {"method": "The volume that VASP's r²SCAN+rVV10 gave after the learned potential's quench.", "known_error": "It was 4% from the measured density (root mean square) in 45 oxide glasses and dense films.", "g_per_cm3": 8.66}, "thermal_conductivity": {"method": "Calculated by the harmonic theory of Allen and Feldman, in r²SCAN+rVV10 without spin, by our plane-wave PAW DFT code. That relaxed the cell's atoms again at its volume, to 0.003 eV/Å, and found its force constants by perturbation theory, at 500 eV and Γ. They were interpolated to 4×4×4 wavevectors, with the long-ranged forces of the Born charges. A mode's diffusivity sums its couplings to the others by the heat flux, and we gave that sum's delta function a Gaussian's standard deviation of 1.1 meV, which is four spacings of the lower half of the modes. The modes have Bose–Einstein statistics, and the structure is frozen at every temperature. Anharmonicity, the long free paths of sound waves, any electrons' heat and a film's interfaces are left out.", "known_error": "It usually reads low, and it failed its check on films. For about 55 bulk oxide glasses at room temperature, it gave a median 0.8 of the measured value, and 0.65 to 1.1 for eight in ten. About a quarter of those were measured as diffusivities, which we multiplied by our own heat capacities. For 19 oxide and nitride films the median was 0.8 too, but that range was 0.5 to 1.6, and it predicted the changes between one laboratory's films no better than assuming none. In–Zn and In–Ga–Zn oxides read 0.45 to 0.75, and no oxide of Hf or Zr could be checked. Other temperatures are nearly unchecked, and the cold values can be much lower still, as Si₃N₄'s was at 100 K.", "cautions": ["Some of these results are doubtful; see the notes after them."], "at_300_k_w_per_m_k": 0.786, "along_x_y_and_z_at_300_k_w_per_m_k": [0.789, 0.807, 0.762], "by_temperature_w_per_m_k": {"100 K": 0.392, "150 K": 0.535, "200 K": 0.645, "250 K": 0.727, "300 K": 0.786, "400 K": 0.861, "500 K": 0.903, "600 K": 0.929}, "notes_on_the_results": {"cautions": ["In this cell, some interpolated modes away from Γ are imaginary, and are left out."]}}, "dielectric_response": {"method": "Perturbation theory in r²SCAN+rVV10 by our DFT code, on a shifted 2×2×2 mesh, with the ions' part from the harmonic modes at Γ. One soft mode can dominate that part in a cell.", "known_error": "These weren't themselves checked against measurements. In 356 oxide cells both constants were a median 2% above those of a method in VASP, whose static constant erred by about 25% against measured oxides. That one was 1.6 to 1.8 times too high for five of nine films with much La or Zr, and only 0.4 to 0.6 of the four highest measured constants, those of Nb₂O₅, SrTa₂O₆, LaLuO₃ and a bismuth borate.", "electronic_dielectric_constant": 4.3, "static_dielectric_constant": 32.7, "mean_born_charges_e": {"Hf": 5.05, "O": -2.46, "Te": 3.92}}, "run_times": ["r²SCAN+rVV10 relaxation, perturbation theory with a field and Allen–Feldman sums in our DFT code (99 atoms): 813 s on 16 vCPUs (AMD EPYC)."]}